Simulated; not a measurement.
{"formula": "Sr2Zn2O2SeS", "space_group": "P3m1", "property": "phonon spectrum", "method": {"name": "harmonic phonons by finite displacements in r²SCAN", "program": "The DFT code for the forces and phonopy 4.13 for the interpolation, with our own scripts for the force constants and sums", "known_error": "In our tests of r²SCAN on insulators without moments, the highest optical frequency at Γ, without any longitudinal shift, was typically 1.3% from the measured one (91 crystals) and the entropy at 298 K 1.2% (62), with nine in ten within about 6 and 4%, but one soft polar mode was 30% too low."}, "notes": ["The force constants are from frozen waves at 4 distinct wavevectors, on a superlattice that is at least 7 Å across.", "The LO–TO splitting is from Born charges and ε∞ found by perturbation theory with r²SCAN.", "The optical frequencies at Γ are without the shift of the longitudinal modes.", "On a superlattice under 10 Å across the displacements may be off by 5% or more, since it has few of the long waves on which they rest.", "The sums over the modes are given whether or not the crystal survives to each temperature, and leave out anharmonicity and thermal expansion.", "An instability between the calculated wavevectors could be missed, as could a weak one to a uniform strain.", "The Debye temperature is that of a Debye spectrum with the same mean frequency, and can lie far from the usual one, which rests on the sound waves.", "The dispersion's lines are in the reciprocal axes of the conventional cell, and run from Γ up to the wave that doubles the primitive cell. A point with * is interpolated, which is least sure for the lowest branches, and can make a real mode imaginary. At ζ = 0 the longitudinal modes have their shift for that direction. On a superlattice under 10 Å across, a low mode with * can be off by half or more, as one was in our test of HfVGe.", "The remaining notes are on the crystal's structure and ground state.", "The gap in r²SCAN is typically 20 to 30% too narrow, by our tests."], "structure": {"cell": {"a": 3.968, "c": 11.684}, "sites": [["Sr", "1a", 0, 0, 0], ["Sr", "1b", "1/3", "2/3", 0.4887], ["Zn", "1c", "2/3", "1/3", 0.2643], ["Zn", "1c", "2/3", "1/3", 0.7754], ["O", "1c", "2/3", "1/3", 0.4257], ["O", "1c", "2/3", "1/3", 0.9369], ["Se", "1a", 0, 0, 0.6931], ["S", "1b", "1/3", "2/3", 0.1945]], "relaxed_in": "r²SCAN", "starting_structure": "a calculated one from the Open Quantum Materials Database"}, "values": {"has_imaginary_modes": false, "highest_frequency_cm-1": 611, "optical_frequencies_at_gamma_cm-1": [59, 59, 77, 77, 96, 96, 104, 131, 153, 174, 174, 203, 203, 208, 249, 338, 338, 340, 340, 543, 610], "highest_longitudinal_frequency_at_gamma_cm-1": 611, "frequencies_at_zone_boundary_cm-1": {"A": [35, 35, 38, 38, 59, 65, 85, 85, 93, 93, 158, 174, 174, 178, 203, 203, 211, 258, 338, 338, 340, 340, 608, 611], "M": [66, 69, 77, 79, 103, 110, 117, 122, 132, 155, 178, 179, 191, 201, 217, 222, 226, 281, 328, 332, 391, 402, 525, 531], "L": [66, 73, 76, 76, 105, 111, 116, 122, 132, 154, 177, 179, 191, 201, 218, 222, 226, 281, 328, 332, 395, 398, 525, 531]}, "dispersion_cm-1": {"(ζ, 0, 0)": {"ζ = 0": [0, 0, 0, 59, 59, 77, 77, 96, 96, 104, 131, 153, 174, 181, 203, 208, 239, 249, 338, 339, 340, 410, 543, 610], "ζ = 1/8*": [31, 35, 58, 60, 73, 83, 84, 98, 108, 119, 126, 148, 174, 184, 205, 210, 233, 251, 336, 339, 362, 409, 540, 591], "ζ = 1/4*": [54, 63, 65, 73, 90, 98, 101, 105, 125, 140, 148, 162, 176, 183, 212, 216, 220, 267, 333, 336, 385, 407, 534, 557], "ζ = 3/8*": [63, 69, 73, 78, 99, 107, 113, 116, 132, 154, 168, 178, 185, 196, 215, 219, 221, 278, 330, 333, 391, 404, 528, 536], "ζ = 1/2": [66, 69, 77, 79, 103, 110, 117, 122, 132, 155, 178, 179, 191, 201, 217, 222, 226, 281, 328, 332, 391, 402, 525, 531]}, "(ζ, ζ, 0)": {"ζ = 0": [0, 0, 0, 59, 59, 77, 77, 96, 96, 104, 131, 153, 174, 181, 203, 208, 239, 249, 338, 339, 340, 410, 543, 610], "ζ = 1/6*": [66, 70, 72, 79, 89, 100, 112, 117, 123, 143, 150, 168, 181, 183, 214, 216, 221, 268, 335, 338, 385, 403, 532, 549], "ζ = 1/4*": [60, 77, 94, 97, 106, 111, 122, 136, 144, 152, 166, 182, 189, 193, 209, 217, 237, 270, 342, 346, 379, 388, 525, 531], "ζ = 1/3*": [65, 66, 99, 112, 116, 116, 127, 134, 160, 166, 171, 175, 193, 195, 205, 215, 253, 262, 358, 361, 365, 368, 522, 528], "ζ = 1/2": [66, 69, 77, 79, 103, 110, 117, 122, 132, 155, 178, 179, 191, 201, 217, 222, 226, 281, 328, 332, 391, 402, 525, 531]}, "(0, 0, ζ)": {"ζ = 0": [0, 0, 0, 59, 59, 77, 77, 96, 96, 104, 136, 174, 174, 190, 203, 203, 208, 258, 338, 338, 340, 340, 608, 611], "ζ = 1/8*": [9, 9, 16, 57, 57, 78, 78, 96, 96, 100, 140, 174, 174, 188, 203, 203, 209, 258, 338, 338, 340, 340, 608, 611], "ζ = 1/4*": [19, 19, 31, 51, 51, 81, 81, 89, 95, 95, 147, 174, 174, 185, 203, 203, 210, 258, 338, 338, 340, 340, 608, 611], "ζ = 3/8*": [28, 28, 44, 44, 47, 76, 84, 84, 94, 94, 154, 174, 174, 181, 203, 203, 210, 258, 338, 338, 340, 340, 608, 611], "ζ = 1/2": [35, 35, 38, 38, 59, 65, 85, 85, 93, 93, 158, 174, 174, 178, 203, 203, 211, 258, 338, 338, 340, 340, 608, 611]}}, "density_of_states": {"bin_width_cm-1": 40, "percent_of_modes": [1, 13, 17, 13, 14, 12, 4, 0, 9, 7, 1, 0, 0, 7, 1, 0]}, "mean_frequency_cm-1": 215, "mean_frequency_by_element_cm-1": {"Sr": 134, "Zn": 153, "O": 390, "Se": 143, "S": 220}, "debye_temperature_of_the_mean_frequency_K": 412, "widest_gap_cm-1": 112, "branch_groups": [{"branches": 18, "range_cm-1": [0, 281], "kinetic_energy_percent": {"Zn": 32, "Sr": 32, "Se": 17, "S": 16}}, {"branches": 4, "range_cm-1": [328, 410], "kinetic_energy_percent": {"O": 91}}, {"branches": 2, "range_cm-1": [522, 611], "kinetic_energy_percent": {"O": 87, "Zn": 12}}], "zero_point_energy_meV_per_atom": 39.9, "vibrational_free_energy_meV_per_atom": {"50 K": 39, "100 K": 36, "200 K": 19, "298 K": -8, "600 K": -132, "1000 K": -355}, "vibrational_entropy_J_per_K_mol_atoms": {"50 K": 3.3, "100 K": 10.3, "200 K": 22.1, "298 K": 30.6, "600 K": 46.9, "1000 K": 59.4}, "isochoric_heat_capacity_J_per_K_mol_atoms": {"50 K": 6.6, "100 K": 13.7, "200 K": 20.0, "298 K": 22.3, "600 K": 24.2, "1000 K": 24.7}, "isochoric_specific_heat_at_298_K_J_per_g_K": 0.397, "mean_on_site_force_constant_N_per_m": {"Sr": 118, "Zn": 127, "O": 157, "Se": 110, "S": 98}, "rms_displacement_along_one_axis_at_298_K_Å": {"Sr": 0.097, "Zn": 0.104, "O": 0.097, "Se": 0.094, "S": 0.093}, "rms_displacement_along_one_axis_at_0_K_Å": {"Sr": 0.043, "Zn": 0.047, "O": 0.059, "Se": 0.043, "S": 0.052}, "rms_displacement_by_axis_at_298_K_Å": {"Sr": {"c": 0.113, "perpendicular to c": 0.087}, "Zn": {"c": 0.093, "perpendicular to c": 0.109}, "O": {"c": 0.093, "perpendicular to c": 0.099}, "Se": {"c": 0.1, "perpendicular to c": 0.091}, "S": {"c": 0.1, "perpendicular to c": 0.089}}}, "ground_state": {"method": "r²SCAN", "program": "dft", "energy_above_hull_meV_per_atom": 3, "magnetic_order": "none"}, "notes_on_the_results": {"notes": ["The zone's boundary is listed only where a wave doubles the cell. The softest mode there has 33% of its kinetic energy on Sr, 32% on Se and 29% on Zn, and moves the atoms mostly perpendicular to c."]}, "run_times": {"this_property": ["r²SCAN single point, 17 runs (8 atoms, 192 k-points): 16 to 29 s each on 4 vCPUs (AMD EPYC), summing to 7.4 min.", "r²SCAN single point, 40 runs (16 atoms, 96 k-points): 14 to 22 s each on 16 vCPUs (AMD EPYC), summing to 12 min.", "r²SCAN DFPT permittivity and Born charges with their ground state (8 atoms, 144 k-points, further k-points of its own for the field's response): 23 s on 16 vCPUs (AMD EPYC).", "phonopy, phonon spectrum and thermal properties from given force constants (8 atoms): 4 s on 4 vCPUs (Intel Xeon).", "phonopy, phonon density of states from given force constants (8 atoms): 2 s on 4 vCPUs (Intel Xeon).", "phonopy, phonon dispersion from given force constants (8 atoms): 3 s on 4 vCPUs (Intel Xeon).", "Together these used 3.7 vCPU-hours."]}}